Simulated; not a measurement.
{"formula": "NiAl", "space_group": "P2_13", "property": "electric field gradients and quadrupole couplings", "method": {"name": "r²SCAN", "program": "our DFT code", "known_error": "In our tests on 74 crystals, 83 quadrupole couplings of various elements lay typically 10% from the measured ones, and within 25% four times in five, though small ones can be far off."}, "notes": ["The gradients are for atoms at rest. Vzz is the tensor's principal value of largest size. A coupling is the size of eQVzz/h, for the isotope's tabulated quadrupole moment Q (Stone, IAEA, INDC(NDS)-0833, 2021).", "The gradient at Ni is less sure than the known error says. In our repeats of gradients over 0.3 × 10²¹ V/m² that passed our other checks, our DFT code's and VASP's sizes differed by over a quarter at 17 of 48 sites of Ni and 12 of 44 of Ir, against 4% of all others."], "caution": "Some of these results are doubtful; see the notes after them.", "structure": {"cell": {"a": 4.578}, "sites": [["Ni", "4a", 0.1041, 0.1041, 0.1041], ["Al", "4a", 0.4054, 0.4054, 0.4054]], "relaxed_in": "r²SCAN", "starting_structure": "a calculated one from the Alexandria database"}, "values": {"sites": {"Ni": {"Vzz_1e21_V_per_m2": 0.52, "asymmetry": 0.0, "isotope": "61Ni", "quadrupole_coupling_size_MHz": 2.05, "highest_NQR_line_MHz": 1.02}, "Al": {"Vzz_1e21_V_per_m2": -1.93, "asymmetry": 0.0, "Vzz_axis": "along ⟨111⟩ (towards a neighbouring Ni)", "isotope": "27Al", "quadrupole_coupling_size_MHz": 6.84, "highest_NQR_line_MHz": 2.05}}}, "ground_state": {"method": "r²SCAN", "program": "our DFT code", "energy_above_hull_meV_per_atom": 34, "magnetic_order": "none"}, "notes_on_the_results": {"notes": ["Among the atoms of Al, Vzz lies along 4 different directions.", "By Löwdin's projections, Al's p orbital along the axis of Vzz holds 0.89 electrons, and the two across it 0.78 each on average. These counts move charge from anions to cations, so they compare only between sites with like neighbours, and to about 0.03 electron. In our tests an imbalance of under 0.2 electron followed the gradient poorly.", "At Ni, a coarser mesh of k-points may change the gradient by up to a quarter, or by 0.04 × 10²¹ V/m² where it is small.", "The remaining notes are on the crystal's structure and ground state.", "The crystal lies 34 meV per atom above another structure of this formula, a measured one (COD 9008802) in space group Pm-3m."]}, "run_times": {"this_property": ["Our DFT code, r²SCAN single point with electric field gradients (8 atoms, 4,394 k-points): 14 s on 16 vCPUs (AMD EPYC).", "Our DFT code, r²SCAN single point with electric field gradients (8 atoms, 2,000 k-points): 24 s on 4 vCPUs (AMD EPYC).", "Our DFT code, r²SCAN single point (8 atoms, 1,024 k-points): 19 s on 4 vCPUs (AMD EPYC).", "Together these used 6.6 vCPU-minutes."]}}